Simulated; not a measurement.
{"formula": "LiSrYSe3", "space_group": "C2/m", "property": "effective masses", "method": {"name": "r²SCAN+rVV10 without spin–orbit coupling or phonons, as the bare bands' conductivity masses, averaged over each edge's carriers at 300 K", "program": "The DFT code and BoltzTraP2 26.3.1", "known_error": "In our tests against HSE06 with spin–orbit coupling, r²SCAN's mean masses were 8% off for the electrons of 12 semiconductors and 13% off for the holes of nine, which were mostly too light."}, "notes": ["A carrier's mass is the harmonic mean over directions.", "The distance to the next band is the least at one k-point, among the states within 0.1 eV of the edge.", "Coordinates of k are in the reciprocal axes of the conventional cell.", "The remaining notes are on the crystal's structure and ground state.", "The gap in r²SCAN+rVV10 is typically 20 to 30% too narrow, by our tests."], "structure": {"cell": {"a": 17.644, "b": 4.109, "c": 8.617, "beta": 104.2}, "sites": [["Li", "4i", 0.0035, 0, 0.7009], ["Sr", "4i", 0.3662, 0, 0.9346], ["Y", "4i", 0.3341, 0, 0.4122], ["Se", "2a", 0, 0, 0], ["Se", "2d", 0, 0.5, 0.5], ["Se", "4i", 0.1672, 0, 0.3569], ["Se", "4i", 0.176, 0, 0.8177]], "relaxed_in": "r²SCAN+rVV10", "starting_structure": "a calculated one from the Open Quantum Materials Database"}, "values": {"electron_mass_mₑ": 0.41, "electron_masses_by_direction_mₑ": {"along b": 0.28, "along c": 0.38, "normal to the bc plane": 0.94}, "electron_density_of_states_mass_mₑ": 0.45, "effective_density_of_conduction_states_at_300_K_per_cm3": 7.6e+18, "conduction_bottom_at": "zone-boundary point k = (1, 0, 0)", "distance_to_the_next_conduction_band_eV": 0.76, "hole_mass_mₑ": 0.84, "hole_masses_by_direction_mₑ": {"at 9° from [101]": 0.37, "at 23° from c": 1.6, "along b": 3.7}, "hole_density_of_states_mass_mₑ": 1.6, "effective_density_of_valence_states_at_300_K_per_cm3": 4.9e+19, "valence_top_at": "Γ", "distance_to_the_next_valence_band_eV": 0.14}, "ground_state": {"method": "r²SCAN+rVV10", "program": "dft", "energy_above_hull_meV_per_atom": 13, "magnetic_order": "none"}, "run_times": {"this_property": ["r²SCAN+rVV10 single point with band energies, 6 runs (12 atoms, 36 k-points): from 8 s (bands at 50 k-points) to 27 s (bands at 320 k-points) on 16 vCPUs (Intel Xeon), summing to 1.9 min.", "r²SCAN+rVV10 single point with band energies (12 atoms, 36 k-points, bands at 1 k-point): 10 s on 4 vCPUs (Intel Xeon).", "BoltzTraP2, band interpolation and Boltzmann transport (12 atoms, 5 bands, 816 irreducible k-points): 35 s on 4 vCPUs (AMD EPYC).", "Together these used 33 vCPU-minutes."]}}